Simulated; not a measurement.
{"formula": "Na2Mg(H2P2O7)2·4H2O", "space_group": "P2_1/m", "property": "Bader charges", "method": {"name": "r²SCAN+rVV10, with Bader's analysis of the density", "program": "our DFT code", "known_error": "In our tests on over 100 crystals, our DFT code's and VASP's mean charges of an element differed by 0.01 e in the median, and by about 0.3 e at most, in perchlorates, where our DFT code's match a calculation with all the electrons."}, "notes": ["Sites are numbered by element in the order of the structure's list, and are given only where an element's atoms differ by 0.05 e or more.", "A Bader charge is not an oxidation state: in a salt it's usually smaller, and in an alloy it also counts how the atoms share the space.", "Our own script averages the atoms' charges, and gives any maximum of the density on a bond between two like atoms of a non-metal or metalloid to those atoms.", "The remaining notes are on the crystal's structure and ground state.", "The gap in r²SCAN+rVV10 is typically 20 to 30% too narrow, by our tests."], "structure": {"cell": {"a": 7.871, "b": 11.446, "c": 8.982, "beta": 113.98}, "sites": [["Na", "2e", 0.0174, 0.25, 0.0547], ["Na", "2e", 0.7692, 0.25, 0.5905], ["Mg", "2e", 0.4802, 0.25, 0.2387], ["H", "4f", 0.0622, 0.1832, 0.3776], ["H", "4f", 0.1227, 0.1817, 0.798], ["H", "4f", 0.1637, 0.5179, 0.8317], ["H", "4f", 0.2461, 0.505, 0.3686], ["H", "4f", 0.3821, 0.1822, 0.4825], ["H", "4f", 0.3727, 0.6836, 0.9656], ["P", "4f", 0.2997, 0.5117, 0.1459], ["P", "4f", 0.2985, 0.4993, 0.6614], ["O", "2e", 0.0527, 0.25, 0.8042], ["O", "2e", 0.4447, 0.25, 0.4601], ["O", "2e", 0.5543, 0.25, 0.0428], ["O", "2e", 1.009, 0.25, 0.3078], ["O", "4f", 0.1494, 0.0283, 0.7301], ["O", "4f", 0.1962, 0.5803, 0.9921], ["O", "4f", 0.2475, 0.5632, 0.2834], ["O", "4f", 0.2536, 0.0734, 0.5101], ["O", "4f", 0.2859, 0.119, 0.139], ["O", "4f", 0.3224, 0.6268, 0.6409], ["O", "4f", 0.4861, 0.0495, 0.8038]], "relaxed_in": "r²SCAN+rVV10", "starting_structure": "a measured one from the Crystallography Open Database"}, "values": {"mean_charges_e": {"Na": 0.9, "Mg": 1.78, "H": 0.64, "P": 3.87, "O": -1.49}, "charges_of_unlike_sites_e": {"H1": 0.61, "H2": 0.62, "H3": 0.67, "H4": 0.67, "H5": 0.64, "H6": 0.62, "O1": -1.25, "O2": -1.33, "O3": -1.27, "O4": -1.23, "O5": -1.48, "O6": -1.54, "O7": -1.49, "O8": -1.53, "O9": -1.59, "O10": -1.59, "O11": -1.61}, "mean_basin_volumes_Å3": {"Na": 8.7, "Mg": 4.6, "H": 1.7, "P": 2.9, "O": 17.2}}, "ground_state": {"method": "r²SCAN+rVV10", "program": "our DFT code", "energy_above_hull_meV_per_atom": 13, "magnetic_order": "none"}, "run_times": {"this_property": ["Our DFT code, r²SCAN+rVV10 single point with Bader charges (74 atoms, 60 k-points): 48 s on 16 vCPUs (AMD EPYC)."]}}